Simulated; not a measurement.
{"formula": "TlBiS2", "space_group": "R-3m", "property": "the gap and the moments in HISS, a hybrid with two range separations", "method": {"name": "a middle-range hybrid, starting from the crystal as relaxed in r²SCAN+rVV10", "program": "dft", "run_in": "HISS", "in_general": "HISS has exact exchange only at middle range (Lucero et al., 2012). Spin–orbit coupling and zero-point motion are left out. Allowing for those, in our tests it usually beat HSE06 in main-group semiconductors above 1.5 eV (tetrahedral ones mostly within 0.3), copper and silver halides, and wide-gap ionic crystals, though there it stays too narrow. Narrower gaps were too wide, and transition-metal oxides' by up to 3 eV. The DFT code gives the levels and the moments, and our own scripts find the band edges among them.", "caveats": ["Spin–orbit coupling, which is left out, may narrow or close this gap. In our tests on 266 insulators with bismuth, pooled over methods from PBE and r²SCAN to hybrids and G₀W₀, it took 0.45 eV off the gap in the median, and up to 1.7.", "The authors of HISS fitted its three parameters partly to the band gaps of a small set of solids, and this crystal may have been among them."]}, "notes": ["The DFT code calculated the crystal as relaxed in r²SCAN+rVV10, with no atom moved, in HISS, which has exact exchange only at middle range, on PBE: at most 36%, where two electrons are 0.8 Å apart, and none where they meet or are far apart."], "values": {"band_gap_by_HISS_in_eV": 1.01, "excess_of_the_least_direct_gap_over_the_band_gap_by_HISS_in_eV": 0}, "structure": {"cell": {"a": 4.095, "c": 22.098}, "sites": [["Tl", "3a", 0, 0, 0], ["Bi", "3b", 0, 0, 0.5], ["S", "6c", 0, 0, 0.2376]], "relaxed_in": "r²SCAN+rVV10", "starting_structure": "a measured one from the Crystallography Open Database"}, "notes_on_the_results": {"notes": ["Band gap (HISS): 1.01 eV, direct, at Γ. Spin–orbit coupling, which is left out, may narrow or close this gap. In our tests on 266 insulators with bismuth, pooled over methods from PBE and r²SCAN to hybrids and G₀W₀, it took 0.45 eV off the gap in the median, and up to 1.7. r²SCAN+rVV10's own gap is 0.60 eV, and direct."]}, "run_times": {"this_calculation": ["HISS single point with band energies (4 atoms, 196 k-points, bands at 1 k-point): 23 s on 16 vCPUs (AMD EPYC)."]}}